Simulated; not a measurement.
{"formula": "CrNi3Rh12", "space_group": "P4/mmm", "property": "orbital make-up of the electronic states", "method": {"name": "r²SCAN, with Löwdin's projections of the states", "program": "our DFT code", "known_error": "In our tests on 61 crystals, our DFT code and VASP agreed within 0.05 eV on a centre and 1 point on a share nine times in ten, but another choice of orbitals often changes a share by 10 to 60% of itself, and typically moves a centre by 0.1 eV, or by 0.3 for an early metal's d and 0.7 for a metal's p."}, "notes": ["Our DFT code projects the states on free atoms' orbitals, made orthogonal by Löwdin's method, and our own script averages over energy, so counts and shares are approximate.", "A shell's centre is the mean energy of the middle 80% of its filled states, over all its element's atoms, and its marks are the means around their 10% and 90% points. Its count includes its share of the bonds, so a formally empty shell has one too.", "Energies are from the Fermi level, and states are counted down to −12 eV, or −17 for Cr 3d. A shell may have gaps between its marks, so its centre is a mean and needn't be a level. Weight in a distant band can pull a mark far out, and the centre too.", "Densities of states are of both spins, and are converged to about 5%, except beside narrow peaks and in dips. Those at the Fermi level are averaged over about 0.1 eV, so beside a steep edge they take in its tail.", "The rest of the states lies in shells that aren't named, such as most elements' outer s, or in no orbital, as between the atoms. Most metals' empty p shells aren't projected on, so their neighbours' counts and shares take in part of that weight.", "The remaining notes are on the crystal's structure and ground state.", "r²SCAN puts the magnetic metals Cr, Fe and Co too low in energy beside many of their compounds, so one that has been made can seem unstable, most of all where that element is among its competing phases.", "r²SCAN can give a metal moments that are too large, or that the real one lacks, and can choose the wrong order."], "values": {"filled_shells": {"Cr 3d": {"electrons_per_atom": 4.9, "centre_eV": -2.39, "lower_mark_eV": -5.0, "upper_mark_eV": -0.6}, "Ni 3d": {"electrons_per_atom": 8.7, "centre_eV": -2.22, "lower_mark_eV": -4.3, "upper_mark_eV": -0.7}, "Rh 4d": {"electrons_per_atom": 8.2, "centre_eV": -3.06, "lower_mark_eV": -5.3, "upper_mark_eV": -0.7}}, "states_at_the_fermi_level_per_eV_per_atom": 0.92, "mean_states_per_eV_per_atom_in_ranges_from_the_fermi_level": {"−1.5 to 0 eV": 1.44, "−0.3 to 0 eV": 0.96, "0 to 0.3 eV": 0.98, "0 to 1.5 eV": 0.95}, "shares_at_the_fermi_level_percent": {"Rh 4d": 73, "Ni 3d": 15, "Cr 3d": 5, "the rest": 7}, "states_at_the_fermi_level_per_eV_per_atom_of_its_element": {"Cr 3d": 0.68, "Ni 3d": 0.73, "Rh 4d": 0.9}}, "structure": {"cell": {"a": 3.756, "c": 15.012}, "sites": [["Cr", "1a", 0, 0, 0], ["Ni", "1b", 0, 0, 0.5], ["Ni", "2g", 0, 0, 0.2522], ["Rh", "1c", 0.5, 0.5, 0], ["Rh", "1d", 0.5, 0.5, 0.5], ["Rh", "2h", 0.5, 0.5, 0.2504], ["Rh", "4i", 0, 0.5, 0.1261], ["Rh", "4i", 0, 0.5, 0.3756]], "relaxed_in": "r²SCAN", "starting_structure": "a calculated one from the Alexandria database"}, "ground_state": {"method": "r²SCAN", "program": "our DFT code", "energy_above_hull_meV_per_atom": 13, "magnetic_order": "ferrimagnetic"}, "notes_on_the_results": {"notes": ["Within 1.5 eV of the Fermi level the density of states, per eV and atom and averaged over about 0.1 eV, is highest (1.80) at −0.75 eV. Within 1.5 eV of the Fermi level it is lowest (0.36) at the upper end of that range."]}, "run_times": {"this_property": ["Our DFT code, r²SCAN single point with density of states (16 atoms, 300 k-points, 1,620-point k-mesh for the density of states, spin-polarised): 94 s on 16 vCPUs (Intel Xeon)."]}}